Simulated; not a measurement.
{"formula": "Mg2Pd4BiSb", "space_group": "R-3m", "property": "optical response and colour of a metal", "method": {"name": "r²SCAN", "program": "dft", "known_error": "In our tests on 21 metals, its reflectance near 633 nm missed the measured one by 4 percentage points in the median, but by 19 to 28 in copper, TiN and AuAl₂, and in an earlier test by 38 in VN."}, "notes": ["The spectrum is that of independent particles, without local fields or spin–orbit coupling. The free electrons' damping isn't calculated, but taken as 0.1 eV. The transitions between bands are smeared by 0.1 eV, and their lifetimes, which would smooth peaks and dips, are left out.", "A reflectance is a flat surface's at normal incidence, and the colour is that of its mirror reflection in daylight. They and ε are means over polarisations. The film is free-standing and has that mean ε, and the sunlight is AM1.5G. The sphere is far smaller than the wavelength, and a value for a range is a mean over photon energy.", "The lowest plasmon is taken as the first energy at which ε₁ rises through zero with an ε₂ under 2, or under 5 if that zero is sharp. The strongest peak of energy loss can lie far higher. Over 8 eV ε₁ often grazes zero, so the plasmon can be many eV wide, and another zero could have counted. Its energy hasn't been tested against measurement."], "values": {"unscreened_plasma_energy_of_free_electrons_eV": 5.37, "polarisation_of_plasmon_and_onset": "none, as they are those of the mean ε", "lowest_plasmon_eV": 15.44, "interband_onset_eV": null, "reflectance_percent": {"450 nm": 53, "550 nm": 50, "633 nm": 49, "650 nm": 48}, "permittivity_at_633_nm": {"ε1": 3.9, "ε2": 18}, "interband_ε2": {"0.5 eV": 54, "0.75 eV": 23, "1 eV": 14, "1.25 eV": 12, "1.5 eV": 12, "2 eV": 18, "3 eV": 13, "5 eV": 6.2}, "colour_CIELAB": {"L*": 76, "a*": 1, "b*": -2, "C*": 3}, "sunlight_absorbed_by_an_opaque_piece_percent": 43, "daylight_through_a_10_nm_film_percent": 25, "width_of_hyperbolic_range_eV": 0.0, "absorption_of_a_small_sphere_in_water_um2_per_um3": {"400 to 700 nm": 15, "700 to 1350 nm": 8.6}, "mean_interband_ε2_from_800_to_2500_nm": 20}, "structure": {"cell": {"a": 4.632, "c": 22.917}, "sites": [["Mg", "6c", 0, 0, 0.2499], ["Pd", "6c", 0, 0, 0.1289], ["Pd", "6c", 0, 0, 0.3808], ["Bi", "3a", 0, 0, 0], ["Sb", "3b", 0, 0, 0.5]], "relaxed_in": "r²SCAN", "starting_structure": "a calculated one from the Alexandria database"}, "ground_state": {"method": "r²SCAN", "program": "dft", "energy_above_hull_meV_per_atom": 53, "magnetic_order": "none"}, "notes_on_the_results": {"notes": ["The free electrons' plasma energy is 5.37 eV (5.3 across c and 5.4 along c). The mean ε₁ first rises through zero at 1.52 eV, but with an ε₂ of 13 that is too damped to count as a plasmon. The lowest zero that is sharp, or has little loss, is the plasmon at 15.44 eV.", "Up to 8 eV, the mean ε₂ of the transitions between bands has local peaks of 18 at 2.1 eV and 8.1 at 6.4 eV. It is already over 1 at 0.3 eV, the lowest energy that is looked at, so no onset is given. A clear window, in which it stays under 1 just above the plasmon, is looked for only where the plasmon lies under 5 eV.", "Between 0.5 and 5 eV, a small sphere of it in water absorbs with its most prominent peak at 1.48 eV, where its cross-section for each volume is 12 μm² per μm³ and ε is −0.86 + 12i for the polarisation that absorbs most. By 5 eV that cross-section has risen further, to 71. The sphere's plasmon needs ε₁ near −3.5 and a small ε₂.", "From 2.62 eV to 2.71 eV, ε₁ is negative for one polarisation and positive for another. But to count as hyperbolic it has to be larger in size than ε₂ in both, and no such range is 0.05 eV wide. Within that stretch it comes nearest at 2.68 eV, where ε is 0.42 + 17i across c and −0.39 + 17i along c."]}, "run_times": {"this_property": ["r²SCAN single point with independent-particle optics (8 atoms, 500 k-points, 125 bands, k·p interpolation between the k-points): 71 s on 4 vCPUs (AMD EPYC)."]}}